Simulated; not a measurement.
{"formula": "Rh2IrAl8", "space_group": "Cm", "property": "Bader charges", "method": {"name": "r²SCAN, with Bader's analysis of the density", "program": "our DFT code", "known_error": "In our tests on over 100 crystals, our DFT code's and VASP's mean charges of an element differed by 0.01 e in the median, and by about 0.3 e at most, in perchlorates, where our DFT code's match a calculation with all the electrons."}, "notes": ["Sites are numbered by element in the order of the structure's list, and are given only where an element's atoms differ by 0.05 e or more.", "A Bader charge is not an oxidation state: in a salt it's usually smaller, and in an alloy it also counts how the atoms share the space.", "Our own script averages the atoms' charges, and gives any maximum of the density on a bond between two like atoms of a non-metal or metalloid to those atoms.", "Electrons between the atoms, as in an electride, count as an atom's unless the density has a maximum there.", "The values leave out spin–orbit coupling."], "structure": {"cell": {"a": 16.806, "b": 4.193, "c": 5.028, "beta": 106.49}, "sites": [["Rh", "2a", 0, 0, 0], ["Rh", "2a", 0.3101, 0, 0.2124], ["Ir", "2a", 0.6207, 0, 0.4374], ["Al", "2a", 0.0474, 0, 0.5498], ["Al", "2a", 0.1589, 0, 0.1864], ["Al", "2a", 0.2205, 0, 0.7289], ["Al", "2a", 0.3954, 0, 0.7049], ["Al", "2a", 0.4613, 0, 0.2489], ["Al", "2a", 0.5714, 0, 0.8876], ["Al", "2a", 0.7716, 0, 0.4224], ["Al", "2a", 0.8491, 0, 0.0096]], "relaxed_in": "r²SCAN", "starting_structure": "a calculated one from the Alexandria database"}, "values": {"mean_charges_e": {"Rh": -4.0, "Ir": -4.67, "Al": 1.59}, "charges_of_unlike_sites_e": {"Rh1": -3.6, "Rh2": -4.41, "Al1": 1.78, "Al2": 1.77, "Al3": 1.55, "Al4": 1.25, "Al5": 1.69, "Al6": 1.8, "Al7": 1.48, "Al8": 1.36}, "mean_basin_volumes_Å3": {"Rh": 33.0, "Ir": 36.1, "Al": 8.5}}, "ground_state": {"method": "r²SCAN", "program": "our DFT code", "energy_above_hull_meV_per_atom": 115, "magnetic_order": "none"}, "run_times": {"this_property": ["Our DFT code, r²SCAN single point with Bader charges (11 atoms, 576 k-points): 38 s on 16 vCPUs (AMD EPYC)."]}}